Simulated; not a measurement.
{"formula": "MgTiO3", "space_group": "R3c", "property": "point defect", "of": {"defect": "Ti on Mg's site"}, "method": {"name": "HSE06 supercell at one k-point, with the atoms held where r²SCAN left them after a search in PBEsol, and corrected for its size", "program": "VASP 6.6.1, with our DFT code for the band gap and the permittivities, and pydefect 0.10.1 for the correction", "known_error": "This sort of defect wasn't checked systematically, but donors' levels deeper than 0.1 eV were 0.3 eV from measured ones on average, and anion vacancies' 0.5 eV."}, "notes": ["Charges from +2 to −2 were calculated, in a supercell of 80 atoms whose images lie 10.1 Å apart. There, at one mean-value k-point, away from Γ, VASP relaxed 17 defect structures with PBEsol, and then, with r²SCAN, the best at each charge that the defect held. A relaxation stops, often at its first step in the second functional, once it is predicted to gain under 4 meV more in the first or 8 meV in the second, and that gain is counted. One that runs out of steps may have up to 50 meV left. The size correction (after Kumagai and Oba) uses a static permittivity of 17 to 24 by axis.", "Where Ti has a partly filled d or f shell, its levels are less sure, since its structures and spins are r²SCAN's, and a hybrid too can misplace such a shell.", "Each charge's spin was chosen in PBEsol, at a k-point that splits degenerate levels, so a higher one may be the true one. Only the nearest neighbours are listed, so longer bonds may be left out.", "The remaining notes are on the crystal's structure and ground state.", "In a wide-gap oxide of Ti, V, Nb, Ta, Mo or W, the gap in r²SCAN is typically 0 to 15% below the measured edge of absorption, by our tests."], "caution": "Some of these results are doubtful; see the notes after them.", "values": {"host_band_gap_eV": 5.11, "stable_charges": [2, 1, 0, -1], "transition_levels": [{"charges": "+2/+1", "above_valence_band_eV": 3.79, "below_conduction_band_eV": 1.32}, {"charges": "+1/0", "above_valence_band_eV": 4.56, "below_conduction_band_eV": 0.55}, {"charges": "0/-1", "above_valence_band_eV": 4.67, "below_conduction_band_eV": 0.44}]}, "structure": {"cell": {"a": 5.069, "c": 13.74}, "sites": [["Mg", "6a", 0, 0, 0], ["Ti", "6a", 0, 0, 0.2141], ["O", "18b", 0.0426, 0.3465, 0.2735]], "relaxed_in": "r²SCAN", "starting_structure": "a calculated one from the Materials Cloud three-dimensional crystals database, as copied in the data set Massive Atomic Diversity"}, "ground_state": {"method": "r²SCAN", "program": "our DFT code", "energy_above_hull_meV_per_atom": 21, "magnetic_order": "none"}, "notes_on_the_results": {"notes": ["VASP then ran HSE06 on four of the defect's structures and on the perfect cell, with the atoms held. Those are the states that were stable in r²SCAN or might become so, and the hybrid hasn't tested any other charge. The valence-band top is the perfect cell's highest level, moved by r²SCAN's step from its k-point to the true top, and the gap of 5.1 eV is HSE06's by our DFT code.", "As the Fermi level rises through the gap, the defect's charge goes from +2 to +1, then 0, then −1. (+2/+1) lies 3.79 eV above the valence-band top and 1.32 eV below the conduction-band bottom. (+1/0) lies 4.56 eV above the valence-band top and 0.55 eV below the conduction-band bottom. (0/−1) lies 4.67 eV above the valence-band top and 0.44 eV below the conduction-band bottom.", "Counting from the valence-band top, the study from r²SCAN's energies, in the same gap, has (+2/+1) at 3.84 eV; (+1/0) at 4.22 eV; (0/−1) at 4.43 eV.", "At a charge of +2, it has 6 O at 1.92 to 2.06 Å, where Mg had 6 O at 2.05 to 2.14 Å. At a charge of +1, with one unpaired electron and 77% of the atoms' spin on one Ti, it has 6 O at 1.98 to 2.07 Å, where Mg had 6 O at 2.05 to 2.14 Å. At a charge of 0, with two unpaired electrons and 42% of the atoms' spin on one Ti, it has 6 O at 1.98 to 2.09 Å, where Mg had 6 O at 2.05 to 2.14 Å. At a charge of −1, with three unpaired electrons and 47% of the atoms' spin on two Ti, it has 6 O at 2.02 to 2.08 Å, where Mg had 6 O at 2.05 to 2.14 Å.", "At a charge of −1, HSE06 leaves a force of 1.1 eV/Å, net of any in the perfect cell, on an atom, so that state might gain up to some tenths of an eV by relaxing.", "The charge 0 is stable by only 0.06 eV, which is within this method's error, so it may not be stable at all. In such a compound of Ti, HSE06's gap may be too wide as well as too narrow, and the levels' depths err with it.", "The remaining notes are on the crystal's structure and ground state.", "The crystal lies 21 meV per atom above another structure of this formula, a measured one (COD 9003758) in space group R-3."]}, "run_times": {"this_property": ["Our DFT code, r²SCAN single point (10 atoms, 108 k-points): 6 s on 4 vCPUs (AMD EPYC).", "Our DFT code, HSE06 single point with band energies (10 atoms, 4×4×4 k-mesh, bands at 4 k-points): 18 s on 16 vCPUs (AMD EPYC).", "Our DFT code, r²SCAN single point with band energies (10 atoms, 6×6×6 k-mesh, bands at 4 k-points): 10 s on 4 vCPUs (AMD EPYC).", "Our DFT code, r²SCAN DFPT Γ-point phonons, permittivity and Born charges with their ground state (10 atoms, 108 k-points, further k-points of its own for the field's response): 14 s on 16 vCPUs (AMD EPYC).", "pydefect, finite-size charge corrections, 18 runs: 2 to 4 s each on 4 vCPUs, summing to 49 s.", "Its runs, timed or not, include those on the perfect crystal, and the semilocal search for the defect's structures."]}}